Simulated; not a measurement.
{"formula": "CsEuVS4", "space_group": "P2_1/m", "property": "band gap", "method": {"name": "HSE06, without phonons or spin–orbit coupling", "program": "our DFT code", "known_error": "In our tests on three rock-salt chalcogenides of divalent europium, HSE06's gap was 1 to 1.5 eV narrower than the measured one, and we have no test on its other compounds."}, "notes": ["With divalent europium this gap depends on the code: VASP's is usually about 0.3 eV narrower than our DFT code's.", "HSE06 with spin–orbit coupling isn't set up here for magnets.", "The remaining notes are on the crystal's structure and ground state.", "r²SCAN can make the volume of a compound of divalent Eu 5% too small.", "r²SCAN puts europium's filled 4f states too high, so the real gap may be much wider than r²SCAN's.", "r²SCAN+rVV10 can choose the wrong magnetic order, or give one to a crystal that really has none."], "caution": "The crystal's structure or ground state is in some doubt; see the notes after the results.", "structure": {"cell": {"a": 6.5, "b": 6.682, "c": 9.459, "beta": 109.22}, "sites": [["Cs", "2e", 0.214, 0.25, 0.4315], ["Eu", "2e", 0.2705, 0.25, 0.9589], ["V", "2e", 0.6981, 0.25, 0.8253], ["S", "2e", 0.8934, 0.25, 0.0571], ["S", "2e", 0.8987, 0.25, 0.6847], ["S", "4f", 0.5174, 0.0045, 0.2163]], "relaxed_in": "r²SCAN+rVV10", "starting_structure": "a guess, made by putting other elements into another crystal's structure, and relaxing or resizing it with learned potentials"}, "values": {"band_gap_eV": 1.26, "gap_type": "direct", "valence_top_at": "Γ", "conduction_bottom_at": "Γ", "least_direct_gap_eV": 1.26, "band_gap_with_spin_orbit_eV": null}, "ground_state": {"method": "r²SCAN+rVV10", "program": "our DFT code", "energy_above_hull_meV_per_atom": 0, "band_gap_eV": 0.17, "magnetic_order": "ferromagnetic", "kind_of_order_is_decided_in_this_method": false}, "notes_on_the_results": {"notes": ["Both edges belong to the majority spin.", "The remaining notes are on the crystal's structure and ground state.", "Learned potentials relaxed some other structures of this formula and put them higher, and DFT didn't calculate them, so one may still be lower.", "The magnetic order is undecided, since the lowest states are too close to rank with confidence."]}, "run_times": {"this_property": ["Our DFT code, HSE06 single point with band energies (14 atoms, 24 k-points, bands at 5 k-points, spin-polarised): 39 s on 16 vCPUs (Intel Xeon)."]}}